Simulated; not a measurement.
{"formula": "BiSnSe", "space_group": "R3m", "property": "relaxed structure and formation energy", "method": {"name": "r²SCAN+rVV10", "program": "dft", "known_error": "On layered crystals in our tests, it missed measured formation enthalpies by 0.08 eV per atom and volumes by 1.9% on average. Its competing phases and elements may have used any of our builds. Put on one zero, their energies agreed within 0.13 meV per atom in nine of ten, but about one magnetic run in fifty ended in another state."}, "notes": ["The hull is built from a list of measured and predicted phases of these elements, in the same method. Most of those were relaxed by a learned potential and then loosely by DFT, which in a few left the potential's cell as it was.", "Without spin–orbit coupling, which lowers free atoms of Tl, Pb, Bi and Po, the cohesive energy is too high.", "A label such as Bi1 counts that element's sites, in the structure's order.", "The formation energy is relative to rhombohedral Bi, grey Sn and trigonal Se.", "Our list of phases has no other structure of this formula, so none was compared."], "caution": "Some of these results are doubtful; see the notes after them.", "structure": {"cell": {"a": 4.211, "c": 36.465}, "sites": [["Bi", "3a", 0, 0, 0], ["Bi", "3a", 0, 0, 0.2848], ["Sn", "3a", 0, 0, 0.4082], ["Sn", "3a", 0, 0, 0.843], ["Se", "3a", 0, 0, 0.1151], ["Se", "3a", 0, 0, 0.5483]], "relaxed_in": "r²SCAN+rVV10", "before_relaxation": {"source": "a calculated one from the Alexandria database", "space_group": "R3m", "cell": {"a": 4.294, "c": 36.024}, "sites": [["Bi", "3a", 0, 0, 0], ["Bi", "3a", 0, 0, 0.2837], ["Sn", "3a", 0, 0, 0.4074], ["Sn", "3a", 0, 0, 0.8432], ["Se", "3a", 0, 0, 0.1152], ["Se", "3a", 0, 0, 0.5495]]}}, "values": {"formation_energy_eV_per_atom": -0.232, "energy_above_hull_meV_per_atom": 87, "cohesive_energy_eV_per_atom": 3.14, "band_gap_eV": 0.0, "states_at_fermi_level_per_eV_per_atom": 0.1, "unenhanced_sommerfeld_coefficient_mJ_per_K2_per_mol_of_atoms": 0.24, "density_g_per_cm3": 7.23, "volume_Å3_per_atom": 31.11, "magnetic_order": "none", "formation_energy_with_spin_orbit_eV_per_atom": -0.227, "band_gap_with_spin_orbit_eV": 0.0, "states_at_fermi_level_with_spin_orbit_per_eV_per_atom": null, "dimensions_of_bonding": 2, "is_polar": true, "nearest_neighbours_Å": {"Sn–Se": 2.81, "Bi–Bi": 3.01}, "neighbours": {"Bi1": "3 Bi at 3.01 Å and 3 Sn at 3.66 Å", "Bi2": "3 Bi at 3.01 Å and 3 Se at 3.52 Å", "Sn1": "3 Se at 2.84 Å and 3 Bi at 3.66 Å", "Sn2": "6 Se (3 at 2.81 and 3 at 3.30 Å)", "Se1": "6 Sn (3 at 2.84 and 3 at 3.30 Å)", "Se2": "3 Sn at 2.81 Å and 3 Bi at 3.52 Å [SeSn₃ trigonal pyramid]"}, "lowest_mixture_of_other_formulas": [{"formula": "SnSe", "space_group": "Pnma", "share_of_atoms": 0.667, "formation_energy_eV_per_atom": -0.478, "structure_is_from": "the Materials Project"}, {"formula": "Bi", "share_of_atoms": 0.333}], "energy_above_that_mixture_meV_per_atom": 87}, "notes_on_the_results": {"notes": ["DFT reaches this structure both by itself and after a learned potential has taken the relaxation's first steps. No distortion of lower symmetry was looked for, except any that an order of spins or orbitals brings, so the crystal may be unstable against one.", "The values with spin–orbit coupling rest on a further run, with no atom moved. All the others leave it out. Its states at the Fermi level have no value with spin–orbit coupling, since the further runs, on their own k-points, don't agree well enough with the ground state.", "The states at the Fermi level are averaged over about 0.1 eV. Its bands overlap so little that this average may be what gives it most of them, so they and the Sommerfeld coefficient are only rough.", "Through its 3 Se, Bi2 shares edges with 3 Sn, and corners with 6 Bi (Bi–Se–Bi 73°) and 3 Sn. Through its 3 Se, Sn1 shares edges with 3 Sn, and corners with 9 Sn (Sn–Se–Sn 96 to 169°). Through its 6 Se, Sn2 shares edges with 3 Bi and 9 Sn, and corners with 3 Bi and 3 Sn (Sn–Se–Sn 169°).", "The strongest bonds, judged by their lengths, form layers, and the shortest contact between those is Sn–Se at 3.30 Å.", "No moments survive from a start with parallel spins.", "It has no gap, as the valence and conduction bands overlap, by at least 0.13 eV.", "With spin–orbit coupling it has no gap, as the valence and conduction bands overlap by at least 0.61 eV. Without it there is none, as they overlap by at least 0.13 eV. The two overlaps come from different k-points, so a change in them needn't all be the coupling's.", "Its bands, in r²SCAN+rVV10, touch or overlap only slightly, and that functional can close a real gap."]}, "run_times": {"relaxation_and_ground_state": ["The learned potential PET-MAD, first guess at the structure, which DFT may not use (6 atoms): 13 s on 4 vCPUs (Intel Xeon).", "r²SCAN+rVV10 single point, 4 runs (6 atoms): from 11 s (196 k-points, light settings) to 15 s (64 k-points, spin-polarised) on 4 vCPUs (Intel Xeon), summing to 52 s.", "r²SCAN+rVV10 relaxation, 2 runs (6 atoms): 26 s (196 k-points, 9 steps) and 33 s (675 k-points, 5 steps) on 16 vCPUs (Intel Xeon).", "r²SCAN+rVV10 relaxation, 2 runs (6 atoms, 64 k-points): 18 s (5 steps) and 23 s (7 steps) on 4 vCPUs (Intel Xeon).", "r²SCAN+rVV10 single point with band energies, 2 runs (6 atoms, 338 k-points): 21 s (bands at 144 k-points) and 21 s (bands at 441 k-points) on 16 vCPUs (Intel Xeon).", "r²SCAN+rVV10 single point with band energies (6 atoms, 338 k-points, bands at 41 k-points): 21 s on 4 vCPUs (Intel Xeon).", "r²SCAN+rVV10 single point with density of states (6 atoms, 98 k-points, 784-point k-mesh for the density of states): 31 s on 4 vCPUs (Intel Xeon).", "r²SCAN+rVV10+SOC single point with density of states (6 atoms, 98 k-points, 784-point k-mesh for the density of states): 28 s on 16 vCPUs (Intel Xeon).", "r²SCAN+rVV10+SOC single point with band energies (6 atoms, 98 k-points, bands at 12 k-points): 12 s on 16 vCPUs (Intel Xeon).", "Together these used 48 vCPU-minutes."]}}